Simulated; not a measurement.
{"formula": "Co2HfIn", "space_group": "P4/mmm", "property": "electric field gradients and quadrupole couplings", "method": {"name": "r²SCAN", "program": "dft", "known_error": "In our tests on 74 crystals, none a known magnet or with a U, 83 quadrupole couplings lay typically 10% from the measured ones, but small ones can be far off, and in four salts with nearly degenerate d orbitals Fe's Mössbauer splittings were mostly 1.6 to 3 times too large."}, "notes": ["The gradients are for atoms at rest. Vzz is the tensor's principal value of largest size. A coupling is the size of eQVzz/h, for the isotope's tabulated quadrupole moment Q (Stone, IAEA, INDC(NDS)-0833, 2021).", "Spin–orbit coupling is left out, which can move the gradients at and beside Hf and In. In our tests it moved some heavy elements' by next to nothing, and Bi's in Bi₂Se₃ by over half.", "The gradients are those of the magnetic state, whose order, uneven filling of the orbitals or slight distortion can give a site a gradient or an asymmetry that the structure's symmetry forbids. Where it makes a site's atoms differ, the largest is given. An NQR line leaves out the hyperfine field of that order, which would split it.", "The remaining notes are on the crystal's structure and ground state.", "r²SCAN puts the magnetic metals Cr, Fe and Co too low in energy beside many of their compounds, so one that has been made can seem unstable, most of all where that element is among its competing phases.", "r²SCAN can give a metal moments that are too large, or that the real one lacks, and can choose the wrong order."], "caution": "Some of these results are doubtful; see the notes after them.", "values": {"sites": {"Co": {"Vzz_1e21_V_per_m2": -2.7, "asymmetry": 0.0, "isotope": "59Co", "quadrupole_coupling_size_MHz": 27.4, "highest_NQR_line_MHz": 5.87}, "Hf": {"Vzz_1e21_V_per_m2": 9.25, "asymmetry": 0.0, "isotope": "177Hf", "quadrupole_coupling_size_MHz": 754, "highest_NQR_line_MHz": 162}, "In": {"Vzz_1e21_V_per_m2": -11.4, "asymmetry": 0.0, "Vzz_axis": "along c", "isotope": "115In", "quadrupole_coupling_size_MHz": 212, "highest_NQR_line_MHz": 35.4}}}, "structure": {"cell": {"a": 3.159, "c": 6.28}, "sites": [["Co", "2g", 0, 0, 0.2365], ["Hf", "1c", 0.5, 0.5, 0], ["In", "1d", 0.5, 0.5, 0.5]], "relaxed_in": "r²SCAN", "starting_structure": "a calculated one from the Alexandria database"}, "ground_state": {"method": "r²SCAN", "program": "dft", "energy_above_hull_meV_per_atom": 92, "magnetic_order": "antiferromagnetic"}, "notes_on_the_results": {"notes": ["By Löwdin's projections, In's p orbital along the axis of Vzz holds 0.99 electrons, and the two across it 0.79 each on average. These counts move charge from anions to cations, so they compare only between sites with like neighbours, and to about 0.03 electron. In our tests such counts followed large changes of a gradient, but not always those of about 10%.", "At Co and Hf, a coarser mesh of k-points may change the gradient by up to a quarter, or by 0.04 × 10²¹ V/m² where it is small.", "The remaining notes are on the crystal's structure and ground state.", "The crystal lies 92 meV per atom above another structure of this formula, one from the Materials Project in space group Fm-3m."]}, "run_times": {"this_property": ["r²SCAN single point with electric field gradients, 2 runs (8 atoms, spin-polarised): 30 s (3,240 k-points) and 39 s (1,536 k-points) on 16 vCPUs.", "r²SCAN single point (8 atoms, 1,734 k-points, spin-polarised): 48 s on 16 vCPUs (Intel Xeon).", "Together these used 31 vCPU-minutes."]}}